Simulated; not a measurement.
{"formula": "Zr2Pd2Al", "space_group": "C2/c", "property": "optical response and colour of a metal", "method": {"name": "r²SCAN", "program": "dft", "known_error": "In our tests on 21 metals, its reflectance near 633 nm missed the measured one by 4 percentage points in the median, but by 19 to 28 in copper, TiN and AuAl₂, and in an earlier test by 38 in VN."}, "notes": ["The spectrum is that of independent particles, without local fields or spin–orbit coupling. The free electrons' damping isn't calculated, but taken as 0.1 eV. The transitions between bands are smeared by 0.1 eV, and their lifetimes, which would smooth peaks and dips, are left out.", "A reflectance is a flat surface's at normal incidence, and the colour is that of its mirror reflection in daylight. They and ε are means over polarisations. The film is free-standing and has that mean ε, and the sunlight is AM1.5G. The sphere is far smaller than the wavelength, and a value for a range is a mean over photon energy. The dip is the lowest clear local minimum from 390 to 750 nm, and its place is only rough.", "The lowest plasmon is taken as the first energy at which ε₁ rises through zero with an ε₂ under 2, or under 5 if that zero is sharp. The strongest peak of energy loss can lie far higher. Over 8 eV ε₁ often grazes zero, so the plasmon can be many eV wide, and another zero could have counted. Its energy hasn't been tested against measurement."], "values": {"unscreened_plasma_energy_of_free_electrons_eV": 2.4, "least_unscreened_plasma_energy_over_polarisations_eV": 2.18, "polarisation_of_plasmon_and_onset": "in the direction in which the crystal conducts best", "lowest_plasmon_eV": 14.34, "interband_onset_eV": null, "reflectance_percent": {"450 nm": 42, "550 nm": 52, "633 nm": 58, "650 nm": 59}, "permittivity_at_633_nm": {"ε1": -5.4, "ε2": 17}, "dip_in_reflectance": {"wavelength_nm": 440, "reflectance_percent": 42}, "interband_ε2": {"0.5 eV": 82, "0.75 eV": 65, "1 eV": 49, "1.25 eV": 36, "1.5 eV": 28, "2 eV": 16, "3 eV": 12, "5 eV": 8.0}, "plasmonic_quality_−ε1/ε2_at_633_nm": 0.32, "colour_CIELAB": {"L*": 77, "a*": 1, "b*": 9, "C*": 9}, "sunlight_absorbed_by_an_opaque_piece_percent": 41, "daylight_through_a_10_nm_film_percent": 30, "width_of_hyperbolic_range_eV": 0.0, "absorption_of_a_small_sphere_in_water_um2_per_um3": {"400 to 700 nm": 18, "700 to 1350 nm": 4.7}, "mean_interband_ε2_from_800_to_2500_nm": 50}, "structure": {"cell": {"a": 9.335, "b": 5.774, "c": 7.047, "beta": 107.85}, "sites": [["Zr", "8f", 0.1624, 0.1138, 0.1519], ["Pd", "8f", 0.1177, 0.3721, 0.4724], ["Al", "4e", 0, 0.7171, 0.25]], "relaxed_in": "r²SCAN", "starting_structure": "a calculated one from the Alexandria database"}, "ground_state": {"method": "r²SCAN", "program": "dft", "energy_above_hull_meV_per_atom": 51, "magnetic_order": "none"}, "notes_on_the_results": {"notes": ["The free electrons' plasma energy is 2.40 eV (2.5 at 17° from c, 2.5 along b and 2.2 at 34° from a). The plasmon is given for light polarised in the direction in which the crystal conducts best. That polarisation's ε₁ first rises through zero at 2.65 eV, but with an ε₂ of 12 that is too damped to count as a plasmon. The lowest zero that is sharp, or has little loss, is the plasmon at 14.34 eV.", "For light polarised in the direction in which the crystal conducts best, the ε₂ of the transitions between bands is already over 1 at 0.3 eV, the lowest energy that is looked at, so no onset is given. A clear window, in which it stays under 1 just above the plasmon, is looked for only where the plasmon lies under 5 eV.", "At 633 nm, depending on the polarisation, the reflectance runs from 54 to 63%, a contrast of 9 points.", "The absorption of a small sphere of it in water has no strong, clear peak between 0.5 and 5 eV, but rises to 60 μm² per μm³ by 5 eV. The sphere's plasmon needs ε₁ near −3.5 and a small ε₂.", "From 0.3 eV, the lowest energy that is looked at, to 0.96 eV, ε₁ is negative for one polarisation and positive for another, and that is the widest of several such stretches. But to count as hyperbolic it has to be larger in size than ε₂ in both, and no such range is 0.05 eV wide. Within that stretch it comes nearest at 0.78 eV, where ε is −11 + 58i along b and 14 + 73i at 33° from a."]}, "run_times": {"this_property": ["r²SCAN single point with independent-particle optics (10 atoms, 320 k-points, 80-point k-mesh for the optics, 159 bands, k·p interpolation between the k-points): 2.4 min on 4 vCPUs (AMD EPYC)."]}}